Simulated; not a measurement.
{"material": "amorphous Si₄₇Zn₃₆Al₁₇ oxide", "family": "silicate glasses and oxynitrides", "design": {"base": "Si", "second": "Zn", "second_percent": 36, "third": "Al", "third_percent": 17, "fourth": null, "fourth_percent": 0, "nitrogen": 0}, "nominal_atomic_percent": {"Al": 6.65, "O": 60.86, "Si": 18.4, "Zn": 14.09}, "method": "One cell of this glass, which learned potentials quenched from the melt and DFT then relaxed. One cell's values scatter about the glass's. Springs kept the hot anions from pairing. So fast a quench leaves more disorder than a real glass has, and the composition may really crystallise or unmix. VASP then calculated the cells in r²SCAN+rVV10 at one k-point, without spin. A cell counts as relaxed if no force is over 0.15 eV/Å. A learned potential proposes how the ions follow a strain or a field, and directions in which it slides are pinned. That can leave one cell's modulus a fifth too high. The moduli are Voigt's averages, an upper bound. Neighbours are counted within 1.32 times the cation's usual distance to its three nearest anions, and their means are over the cations. The mean bond length averages each kind of bond's median. The formation energy is from the elements' crystals and molecules, whose runs had their own cutoff and k-meshes, with no correction. The electrons' responses are plain r²SCAN's. The spectrum is of independent electrons on a finer mesh, with the empty bands raised by HSE06's shift. Tauc's line is fitted where α is 30,000 to 200,000 per cm, and no gap is given where it ends well below the cells' lowest transitions. The index is at 633 nm, from ε∞ in a finite field, with that spectrum's dispersion.", "check_against_measurements": {"summary": "Against measurements on dense films and bulk glasses of oxides and oxynitrides, this method's mean error, and its root-mean-square error in a change, were: density 1% low and 5% (45 cases); Young's modulus 18% low and 21% (29 cases); index 1% high and 3% (34 cases); dielectric constant κ 3% low and 37% (76 cases); Tauc gap 13% low and 23% (31 cases, and 1 with no value). Over amorphous materials of all sorts, they were 1% high and 2% for 50 bond lengths, and 1% high and 13% for 53 coordination numbers. No formation energy or thermal conductivity was compared.", "properties": {"density": {"bar": "met", "least_change_taken_as_resolved": "12%"}, "Young's modulus": {"bar": "missed, with an error in a change of 21% (23% among films), against a bar of 11% and 64% for predicting no change", "least_change_taken_as_resolved": "26%"}, "refractive index": {"bar": "missed, with an error in a change of 4.1% among films, against a bar of 3.5% and 19% for predicting no change", "least_change_taken_as_resolved": "7%"}, "dielectric constant κ": {"bar": "missed, with an error in a change of 37% (45% among films), against a bar of 15% and 90% for predicting no change", "least_change_taken_as_resolved": "45%"}, "Tauc gap": {"bar": "missed, with an error in a change of 23%, against a bar of 9% and 39% for predicting no change", "least_change_taken_as_resolved": "26%"}, "mean bond length": {"bar": "missed, with an error in a change of 2.7% among films, against a bar of 2% and 22% for predicting no change", "least_change_taken_as_resolved": "4%"}, "mean coordination number": {"bar": "missed, with an error in a change of 13% (15% among films), against a bar of 10% and 69% for predicting no change", "least_change_taken_as_resolved": "17%"}}}, "atoms_in_the_cell": {"Al": 8, "O": 62, "Si": 18, "Zn": 14}, "density_g_per_cm3": 3.395, "youngs_modulus_gpa": 79.283, "mean_coordination": 4.2, "mean_bond_length_angstrom": 1.795, "formation_energy_ev_per_atom": -2.616, "bulk_modulus_gpa": 62.485, "shear_modulus_gpa": 30.765, "failures": [], "structure_from_the_learned_potential": {"cubic_cell_side_angstrom": 10.932, "positions_angstrom": {"Al": [[0.059, 7.237, 2.092], [4.731, 2.636, 0.345], [8.332, 3.267, 3.454], [4.979, 7.281, 8.656], [9.461, 7.799, 6.434], [7.531, 10.695, 1.784], [2.799, 0.261, 7.136], [1.176, 3.819, 10.518]], "O": [[6.901, 0.489, 8.265], [7.826, 7.935, 10.299], [5.3, 1.617, 4.408], [2.276, 6.931, 5.526], [9.429, 7.089, 2.953], [2.479, 4.438, 7.644], [1.984, 10.296, 3.063], [0.497, 0.908, 4.786], [10.64, 6.534, 5.555], [4.372, 1.822, 1.837], [8.607, 3.698, 1.703], [1.073, 6.365, 3.168], [10.447, 4.393, 9.715], [6.66, 6.707, 8.165], [5.306, 8.396, 5.222], [4.267, 8.332, 2.937], [5.335, 6.191, 3.638], [4.388, 5.996, 9.642], [1.488, 2.502, 9.367], [7.962, 1.644, 3.877], [6.822, 10.098, 0.287], [5.401, 4.873, 5.922], [8.057, 6.697, 5.836], [1.367, 0.287, 0.662], [9.226, 9.002, 4.728], [4.385, 3.833, 3.631], [8.481, 4.099, 7.62], [9.808, 3.905, 4.103], [6.246, 3.454, 0.624], [10.568, 9.644, 9.598], [8.827, 9.502, 2.022], [5.5, 8.792, 9.328], [6.487, 10.64, 3.114], [1.804, 5.444, 10.174], [9.384, 7.042, 8.261], [7.999, 9.139, 7.201], [3.464, 3.861, 0.098], [3.898, 7.608, 7.405], [7.872, 1.298, 0.972], [0.565, 3.822, 1.224], [0.492, 8.838, 1.563], [7.097, 4.334, 4.04], [1.386, 4.474, 4.775], [5.452, 2.629, 7.586], [10.39, 6.73, 0.495], [8.162, 5.391, 9.913], [5.239, 1.486, 9.967], [3.0, 9.091, 0.866], [0.114, 3.125, 7.195], [6.817, 0.028, 5.733], [10.736, 9.034, 6.859], [2.521, 1.969, 6.984], [7.067, 8.057, 3.308], [2.752, 1.761, 3.914], [2.669, 10.433, 5.535], [1.586, 10.433, 8.199], [8.39, 2.834, 10.041], [5.509, 7.878, 0.798], [3.371, 6.452, 1.105], [1.226, 7.697, 8.583], [9.178, 0.594, 6.846], [4.35, 0.115, 7.816]], "Si": [[7.716, 2.891, 0.612], [1.583, 3.04, 7.754], [5.352, 1.241, 8.32], [1.728, 9.925, 1.503], [8.026, 6.806, 9.105], [5.55, 7.774, 3.759], [8.909, 4.112, 9.128], [1.11, 6.108, 4.811], [1.966, 0.39, 4.303], [8.625, 8.469, 3.323], [3.992, 7.928, 1.395], [0.521, 9.144, 8.313], [6.371, 8.677, 10.636], [7.809, 10.758, 7.002], [5.552, 4.754, 4.294], [4.218, 2.226, 3.37], [3.349, 5.47, 10.723], [6.664, 0.76, 4.312]], "Zn": [[10.906, 2.902, 5.367], [3.426, 8.5, 5.734], [9.84, 4.913, 0.822], [7.156, 5.074, 6.747], [2.38, 6.432, 7.496], [7.163, 0.732, 10.12], [1.041, 4.136, 2.964], [4.154, 3.777, 6.951], [0.129, 6.449, 9.554], [9.829, 8.815, 0.221], [9.131, 5.701, 4.545], [6.667, 8.021, 6.433], [1.109, 0.538, 9.802], [10.229, 10.559, 5.598]]}}, "structure_relaxed_by_dft": {"cubic_cell_side_angstrom": 10.874, "positions_angstrom": {"Al": [[0.075, 7.185, 2.057], [4.683, 2.617, 0.334], [8.277, 3.244, 3.444], [4.96, 7.227, 8.616], [9.41, 7.739, 6.401], [7.47, 10.666, 1.789], [2.797, 0.283, 7.088], [1.27, 3.756, 10.515]], "O": [[6.889, 0.467, 8.238], [7.812, 7.883, 10.241], [5.235, 1.607, 4.407], [2.275, 6.912, 5.473], [9.395, 7.057, 2.928], [2.452, 4.434, 7.632], [1.971, 10.236, 3.04], [0.464, 0.913, 4.739], [10.587, 6.493, 5.523], [4.363, 1.779, 1.817], [8.53, 3.737, 1.706], [1.07, 6.29, 3.134], [10.406, 4.295, 9.691], [6.628, 6.64, 8.13], [5.289, 8.407, 5.196], [4.234, 8.34, 2.916], [5.28, 6.191, 3.62], [4.379, 5.941, 9.604], [1.519, 2.465, 9.322], [7.899, 1.623, 3.869], [6.862, 10.08, 0.242], [5.32, 4.84, 5.885], [8.003, 6.634, 5.81], [1.337, 0.328, 0.663], [9.173, 8.95, 4.711], [4.343, 3.825, 3.56], [8.432, 4.036, 7.567], [9.755, 3.876, 4.081], [6.145, 3.527, 0.611], [10.514, 9.616, 9.541], [8.782, 9.483, 2.013], [5.493, 8.75, 9.251], [6.406, 10.561, 3.109], [1.779, 5.427, 10.149], [9.359, 6.972, 8.212], [7.979, 9.061, 7.167], [3.372, 3.82, 0.111], [3.896, 7.563, 7.355], [7.74, 1.366, 1.05], [0.597, 3.739, 1.253], [0.493, 8.79, 1.535], [7.032, 4.301, 4.02], [1.394, 4.428, 4.795], [5.469, 2.627, 7.54], [10.328, 6.681, 0.475], [8.134, 5.323, 9.862], [5.225, 1.492, 9.92], [2.986, 9.078, 0.817], [0.085, 3.079, 7.193], [6.779, 0.025, 5.727], [10.695, 8.969, 6.808], [2.526, 1.995, 6.919], [7.035, 8.008, 3.271], [2.695, 1.785, 3.861], [2.655, 10.402, 5.492], [1.589, 10.39, 8.134], [8.294, 2.785, 10.002], [5.5, 7.885, 0.79], [3.369, 6.439, 1.116], [1.245, 7.661, 8.552], [9.159, 0.586, 6.833], [4.345, 0.123, 7.764]], "Si": [[7.609, 2.944, 0.635], [1.565, 3.035, 7.727], [5.356, 1.234, 8.284], [1.709, 9.891, 1.475], [7.998, 6.737, 9.057], [5.516, 7.773, 3.737], [8.884, 4.041, 9.072], [1.112, 6.062, 4.78], [1.934, 0.401, 4.262], [8.586, 8.432, 3.295], [3.979, 7.928, 1.376], [0.532, 9.099, 8.261], [6.369, 8.662, 10.557], [7.79, 10.682, 6.978], [5.49, 4.748, 4.259], [4.179, 2.215, 3.339], [3.323, 5.453, 10.684], [6.599, 0.743, 4.306]], "Zn": [[10.816, 2.874, 5.362], [3.405, 8.48, 5.701], [9.843, 4.846, 0.824], [7.076, 4.981, 6.712], [2.365, 6.4, 7.438], [7.256, 0.806, 10.053], [1.088, 4.045, 2.984], [4.1, 3.701, 6.898], [0.133, 6.392, 9.489], [9.742, 8.768, 0.207], [9.073, 5.673, 4.5], [6.621, 7.942, 6.409], [1.068, 0.53, 9.737], [10.178, 10.486, 5.557]]}}, "run_times": ["melt and quench on the learned potential PET-MAD-S 1.6 (with VASP's single points, to correct its pressure), 6 runs (97 to 102 atoms): 5,418 to 8,929 s each on 4 vCPUs (AMD EPYC).", "r²SCAN+rVV10 relaxation in VASP, 6 runs (97 to 102 atoms): 544 to 1,379 s each on 16 vCPUs (AMD EPYC, Intel Xeon).", "r²SCAN response to a field in VASP, 4 runs (97 to 102 atoms): 633 to 2,014 s each on 16 vCPUs (AMD EPYC, Intel Xeon).", "r²SCAN response to a field in VASP (again, by damped steps, as the Born charges had missed their sum rule), 2 runs (97 to 100 atoms): 1,464 to 4,736 s each on 16 vCPUs (AMD EPYC, Intel Xeon).", "r²SCAN+rVV10 force constants in VASP, 4 runs (97 to 102 atoms): 878 to 1,691 s each on 16 vCPUs (AMD EPYC, Intel Xeon).", "r²SCAN+rVV10 elastic constants in VASP, 6 runs (97 to 102 atoms): 1,667 to 2,229 s each on 16 vCPUs (AMD EPYC, Intel Xeon).", "HSE06 levels in VASP, 4 runs (97 to 102 atoms): 166 to 199 s each on 16 vCPUs (AMD EPYC, Intel Xeon).", "r²SCAN optical spectrum in VASP, 4 runs (97 to 102 atoms): 591 to 768 s each on 16 vCPUs (AMD EPYC, Intel Xeon)."]}